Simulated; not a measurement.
{"formula": "C8H6AgN3", "space_group": "P2_1/c", "property": "band gap under pressure", "method": {"name": "r²SCAN+rVV10, from cells of slightly less and more volume with the shape and atoms relaxed, at 0 K", "program": "dft", "known_error": "In our tests of r²SCAN on nine mostly stiff crystals without moments, the gap's dE/d ln V was on average 1.0 eV from the measured one and its dE/dP 7 meV per GPa, though a soft crystal's error per GPa can be many times that."}, "notes": ["Its molecules, chains or layers are only weakly bound to one another, so the modulus, and any slope per GPa, is rough.", "The remaining notes are on the crystal's structure and ground state.", "The gap in r²SCAN+rVV10 is typically 20 to 30% too narrow, by our tests."], "caution": "Some of these results are doubtful; see the notes after them.", "structure": {"cell": {"a": 6.429, "b": 13.018, "c": 10.419, "beta": 124.6}, "sites": [["Ag", "4e", 0.0771, 0.0385, 0.2388], ["C", "4e", 0.0597, 0.2307, 0.8729], ["C", "4e", 0.16, 0.1556, 0.9867], ["C", "4e", 0.2131, 0.0627, 0.6477], ["C", "4e", 0.4147, 0.1274, 0.0634], ["C", "4e", 0.4334, 0.2486, 0.3984], ["C", "4e", 0.4353, 0.068, 0.6568], ["C", "4e", 0.4487, 0.6782, 0.485], ["C", "4e", 0.4746, 0.5488, 0.3169], ["N", "4e", 0.1912, 0.2207, 0.3276], ["N", "4e", 0.2376, 0.5109, 0.2478], ["N", "4e", 0.4003, 0.0022, 0.2367], ["H", "4e", 0.0394, 0.1186, 0.0146], ["H", "4e", 0.0422, 0.107, 0.5772], ["H", "4e", 0.1374, 0.753, 0.6861], ["H", "4e", 0.2504, 0.6613, 0.4318], ["H", "4e", 0.462, 0.7086, 0.1395], ["H", "4e", 0.4864, 0.1174, 0.5958]], "relaxed_in": "r²SCAN+rVV10", "starting_structure": "a measured one from the Crystallography Open Database"}, "values": {"gap_slope_with_pressure_meV_per_GPa": -141, "gap_slope_with_log_volume_eV": 2.15, "least_direct_gap_slope_with_log_volume_eV": null, "hydrostatic_bulk_modulus_GPa": 15.3}, "ground_state": {"method": "r²SCAN+rVV10", "program": "dft", "energy_above_hull_meV_per_atom": 232, "band_gap_eV": 2.28, "magnetic_order": "none"}, "notes_on_the_results": {"notes": ["With 2% less and more volume (steps of 0.02 in ln V), and the shape and atoms relaxed, the pressure changes by +0.33 and −0.28 GPa, which is a bulk modulus of 15.3 GPa. Each 1% of volume changes a by 0.04%, b by 0.63% and c by 0.12%, and the angles too.", "The r²SCAN+rVV10 gap changes by −43 meV when squeezed and by +43 meV when stretched, so dE/d ln V is 2.15 eV and dE/dP is −141.0 meV per GPa.", "The least direct gap changes by −56 meV when squeezed and by +2 meV when stretched. Those make no single slope. The squeezed side alone gives a dE/d ln V of 2.82 eV and the stretched side 0.09, and neither counts as a result."]}, "run_times": {"this_property": ["r²SCAN+rVV10 relaxation in a fixed cell, 9 runs (72 atoms, 60 k-points): from 17 s (1 step) to 3.0 min (9 steps) on 16 vCPUs, summing to 11 min.", "r²SCAN+rVV10 single point with band energies, 3 runs (72 atoms, bands at 40 k-points): from 14 s (18 k-points) to 20 s (12 k-points) on 16 vCPUs (AMD EPYC), summing to 49 s.", "Together these used 3.2 vCPU-hours."]}}